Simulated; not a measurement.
{"formula": "YbInBr4", "space_group": "P2/m", "property": "magnetic ground state among collinear orders", "method": {"name": "r²SCAN+rVV10", "program": "dft", "known_error": "On compounds of Ce, Yb and the actinides in our tests, it told rightly whether a magnet has a net moment or is an antiferromagnet in 29 of 41, and gave moments to 30 of 43 that have no magnetic order. Its competing phases and elements may have used any of our builds. Put on one zero, their energies agreed within 0.13 meV per atom in nine of ten, but about one magnetic run in fifty ended in another state."}, "notes": ["The moments are spins alone, and a site's is that within a sphere whose radius is about 0.4 of its atom's shortest bond.", "The values with spin–orbit coupling rest on a further run, with no atom moved and the spins started along c. All the others leave it out.", "r²SCAN binds trivalent Yb too weakly, by about 0.6 eV for each Yb atom beyond its usual error, and divalent YbCl₂ by 0.4, in our tests against measurement. It also puts Yb's filled 4f levels too high, which narrows the gap of a compound of divalent Yb or closes it.", "r²SCAN+rVV10 can give a metal moments that are too large, or that the real one lacks, and can choose the wrong order."], "caution": "Some of these results are doubtful; see the notes after them.", "values": {"magnetic_order": "antiferromagnetic", "kind_of_order_is_decided_in_this_method": false, "net_moment_μB_per_formula_unit": 0.0, "site_moments_μB": {"Yb": [0.46, -0.46]}, "with_spin_orbit": {"sizes_of_spin_moments_μB": {"Yb": 0.37}}, "without_it_on_the_same_k_points": {"sizes_of_spin_moments_μB": {"Yb": 0.46}}, "list_of_orders": [{"order": "spins opposed in none of the Yb–Yb pairs at 4.15 Å, all at 6.22 Å and none at 7.64 Å", "energy_meV_per_magnetic_atom": -1.1}, {"order": "the ground state's order (spins opposed in all of the Yb–Yb pairs at 4.15 Å, all at 6.22 Å and none at 7.64 Å)", "energy_meV_per_magnetic_atom": -1.0}, {"order": "spins opposed in all of the Yb–Yb pairs at 4.15 Å, none at 6.22 Å and none at 7.64 Å", "energy_meV_per_magnetic_atom": -0.6}, {"order": "parallel spins", "energy_meV_per_magnetic_atom": 0}]}, "structure": {"cell": {"a": 6.217, "b": 4.143, "c": 7.646, "beta": 92.13}, "sites": [["Yb", "1a", 0, 0, 0], ["In", "1f", 0, 0.5, 0.5], ["Br", "2m", 0.2599, 0, 0.3067], ["Br", "2n", 0.2494, 0.5, 0.8543]], "relaxed_in": "r²SCAN+rVV10", "starting_structure": "a calculated one from the Alexandria database"}, "ground_state": {"method": "r²SCAN+rVV10", "program": "dft", "energy_above_hull_meV_per_atom": 71}, "notes_on_the_results": {"notes": ["By their coarse meshes of k-points, the list's energies can be several meV off.", "The magnetic order is undecided, since the lowest states are too close to rank with confidence. One of them has a net moment of 0.8 μB per formula unit, and the values are for another. Spins are opposed in all of the Yb–Yb pairs at 4.14 Å. The spins form alternating (110) layers, 3.4 Å apart.", "This is the lowest state found from 13 collinear starts. The list's distances and energies, per Yb, are from rougher runs with fewer k-points, on the structure relaxed from parallel spins. With the two compared states relaxed and with the full k-points, this state lies 0.5 meV per Yb below parallel spins. The order that is lowest in the list has no final run to set against this one, so the pattern of the opposed spins is in doubt. The list leaves out further states, from +0.7 up.", "With an open 4f shell on Yb, the crystal may really have a gap: in our tests r²SCAN left none in NaYbS₂, to which HSE06 gave 2.2 eV."]}}